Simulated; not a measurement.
{"material": "amorphous SiO₂/largely crystalline HfO₂ with an oxide layer of 50% Sc and 50% Tc", "family": "dipole layers between amorphous silica and largely crystalline hafnia", "design": {"dopant": "Sc", "codopant": "Tc", "share": 50}, "added_cations_1e14_per_cm2": {"Sc": 3.63, "Tc": 3.63}, "method": "Learned potentials made this structure. NEP89 quenched the two films, and PET-MAD relaxed them, and then, with every mass set to 25 u, melted the middle of the stack at 5000 K, held it at 3200 K for 4.5 ps, cooled it to 1400 K in 9 ps and then to 100 K, and relaxed it. r²SCAN at 500 eV (PAW, Γ point, dipole correction) then relaxed it for up to 12 steps, towards 0.12 eV/Å. Atoms tagged 0 stayed where the potentials put them, and those tagged 2 moved as one body. The undoped stacks' and crystalline oxides' values were calculated beforehand in the DFT code, with the same PAW files. A threshold shift is the vacuum step of a blank, which is the same stack with a layer of HfO₂, less this stack's. In trials with Tc alone, no chain of bonds joined the silica to the hafnia in 8 of 11 cells. The shift of such a cell is that of two separate faces with the oxide between them, and not of a bonded gate stack.", "check_against_measurements": "This method missed its check: for six elements, differences between mean shifts were 0.32 V off, where 0.25 was allowed and predicting no change gives 0.44. That supports a large change's direction, and not its size. The other quantities are unchecked. Measured with Sc alone, in other stacks: −0.05 V for a whole film of its oxide, with fixed charge taken out (Adachi et al., ECS Transactions 11(4), 157, 2007). No measured shift was compared for Tc.", "limits": "There is no silicon channel, gate metal or fixed charge, and the layer was put at the interface by hand. The potentials have no explicit long-range electrostatics. PET-MAD's energies favour large dipoles more than r²SCAN's do, so it probably exaggerates differences between layers. The slab's free faces can set its gap. The melt's height is fixed by an assumed volume for each oxide, which the added thickness mostly repeats.", "note": "This is one small glass. Its step scatters from glass to glass by 0.6 to 1.2 V, depending on the layer, so only the mean of many is a prediction. A state's shares are as the DFT code divides it among the atoms, and another division would give other shares.", "zero_of_the_shifts": "The blank only adds HfO₂ to HfO₂, which should shift nothing, yet its vacuum step lies 0.26 ± 0.05 V from that of the stack with no layer, for an unknown cause. So the zero of these shifts is unsure by about that much, and those from the blank were mostly more negative than the measured ones. This layer's mean shift is negative from the blank and positive from the stack with no layer, so the calculation doesn't show which way it moves a threshold.", "threshold_shift_of_all_cells_V": {"mean": -0.241, "standard_error": 0.084, "cells": 105, "mean_from_the_stack_with_no_layer": 0.039}, "r2SCAN": {"vacuum_step_hafnia_less_silica_eV": -2.351, "slab_gap_eV": 0.291, "highest_filled_state_shares": {"O": 0.95, "Si": 0.02, "Hf": 0.0, "Tc": 0.01, "Sc": 0.02}, "lowest_empty_state_shares": {"O": 0.47, "Si": 0.0, "Hf": 0.03, "Tc": 0.5, "Sc": 0.0}, "threshold_shift_V": 0.456, "largest_force_left_eV_per_angstrom": 0.46, "dopants": {"Sc": {"effective_coordination_number": 4.61, "oxygen_bond_angstrom": 2.06, "share_of_its_oxygens_on_Si": 0.52, "share_of_its_oxygens_on_Hf": 0.43}, "Tc": {"effective_coordination_number": 4.29, "oxygen_bond_angstrom": 1.75, "share_of_its_oxygens_on_Si": 0.06, "share_of_its_oxygens_on_Hf": 0.61}}, "Si_O_Si_bridges": 43, "oxygens_on_one_Si": 10, "O_O_bonds": 0}, "structure_from_the_learned_potentials": {"cell_angstrom": [10.5, 10.5, 31.0], "elements": "O O O O Si Si O Si Si Si Si O O Si O O O O Si O O O Si O O O Si Si O Si Si Si Si O O O O Si O O O Si O Si O O O O Si O O O O O O Si Si O Si O O O O O Si O O O O Si O O Hf O O O O O O O O O O O O O O Hf O Hf O Hf O O Hf O O O O O Hf Hf O Hf O O O O O Hf O Hf Hf Hf O Hf O Hf O Hf O O O O O O Hf Hf Hf O Hf O O O Hf Hf Hf O O O O Hf Hf O O O O O Tc O Tc O Tc O O O Sc Tc Sc O O Sc O O O O Sc O O O O O", "tags": "1110011010111111010010010010010001010111011110111000001101001110101001011121111211222112221122121211212122222221122212121212111222121121211211121111111111111111111111111111", "positions_angstrom": [[1.976, 4.126, 11.264], [9.32, 7.94, 12.207], [0.08, 5.455, 16.639], [1.158, 9.436, 7.555], [10.282, 9.322, 8.362], [5.574, 4.904, 12.686], [0.384, 4.997, 19.273], [3.871, 9.848, 6.87], [2.529, 4.564, 12.72], [7.702, 5.45, 6.821], [3.853, 0.189, 9.8], [3.758, 7.219, 10.806], [0.162, 9.389, 9.888], [10.039, 6.482, 12.356], [6.897, 7.295, 16.073], [0.136, 6.366, 13.882], [6.388, 6.367, 6.622], [2.29, 0.263, 13.477], [8.786, 3.986, 9.214], [4.925, 8.612, 6.7], [10.321, 4.341, 9.514], [4.45, 1.598, 9.191], [5.206, 7.167, 7.382], [7.48, 9.748, 12.202], [5.641, 7.363, 8.948], [8.546, 9.056, 5.782], [3.001, 7.624, 12.192], [4.771, 2.083, 7.678], [7.656, 3.997, 6.086], [1.135, 4.986, 10.178], [1.164, 9.407, 5.944], [3.706, 4.853, 8.278], [9.131, 0.048, 6.184], [4.762, 5.001, 9.501], [3.899, 6.18, 7.342], [7.998, 3.478, 10.504], [9.299, 10.493, 7.814], [7.715, 2.84, 11.972], [6.72, 1.595, 11.649], [5.646, 5.788, 14.124], [9.624, 7.906, 7.901], [1.124, 9.825, 11.118], [2.635, 6.231, 13.002], [9.039, 9.47, 12.693], [5.076, 10.168, 10.775], [0.422, 7.996, 5.535], [2.401, 0.23, 10.597], [5.884, 6.009, 11.531], [5.062, 6.45, 10.195], [3.931, 3.467, 7.446], [6.352, 2.299, 7.546], [4.395, 0.877, 6.634], [0.125, 0.099, 5.478], [2.744, 9.601, 5.685], [1.701, 8.492, 11.815], [3.7, 10.058, 13.845], [9.46, 7.758, 6.265], [0.576, 6.276, 11.031], [7.792, 2.586, 6.892], [8.871, 6.288, 6.045], [6.732, 3.84, 12.821], [4.125, 4.19, 12.705], [9.139, 5.152, 12.397], [8.246, 1.367, 5.902], [6.106, 0.153, 12.002], [8.867, 2.793, 8.103], [5.784, 6.047, 21.65], [2.251, 5.004, 8.976], [7.91, 5.144, 8.426], [2.411, 9.496, 16.38], [3.472, 9.816, 8.457], [3.841, 8.518, 13.23], [2.271, 2.382, 19.978], [8.549, 7.724, 20.231], [1.557, 9.544, 25.519], [10.448, 2.277, 15.405], [1.186, 0.154, 16.158], [3.272, 4.205, 19.779], [6.19, 7.805, 19.832], [6.799, 6.046, 25.522], [3.357, 9.54, 21.851], [0.563, 9.766, 21.402], [1.871, 7.794, 23.702], [9.614, 9.549, 25.47], [9.611, 6.054, 25.477], [6.08, 4.331, 19.849], [0.645, 2.746, 21.205], [5.652, 0.797, 25.091], [4.402, 4.304, 23.509], [8.244, 6.05, 24.0], [0.886, 7.86, 19.764], [4.63, 7.78, 21.435], [4.401, 0.797, 23.504], [7.127, 4.299, 23.706], [0.488, 1.701, 17.241], [7.126, 0.798, 23.706], [8.604, 4.286, 19.921], [4.357, 6.056, 25.467], [3.714, 9.987, 15.482], [6.918, 2.406, 18.065], [5.656, 4.298, 25.094], [4.775, 0.704, 21.452], [7.126, 7.798, 23.709], [4.635, 4.271, 21.37], [1.875, 0.797, 23.702], [9.654, 0.798, 23.516], [9.613, 2.548, 25.471], [6.8, 9.548, 25.522], [1.872, 4.3, 23.697], [2.989, 9.546, 23.986], [4.358, 9.549, 25.459], [9.996, 0.996, 21.174], [7.299, 2.54, 20.17], [0.409, 0.796, 25.097], [9.653, 4.3, 23.517], [5.651, 7.797, 25.095], [8.448, 5.861, 21.917], [0.41, 4.297, 25.098], [3.264, 6.015, 21.795], [0.407, 7.795, 25.1], [6.438, 0.605, 20.188], [1.556, 6.043, 25.52], [5.893, 9.395, 21.656], [1.556, 2.55, 25.513], [5.781, 2.544, 21.596], [6.421, 1.805, 15.397], [7.265, 5.961, 20.282], [2.992, 6.048, 23.989], [8.242, 9.548, 23.998], [4.359, 2.549, 25.458], [9.921, 4.396, 21.472], [6.8, 2.548, 25.518], [3.524, 0.845, 19.896], [8.885, 1.37, 19.654], [8.244, 2.548, 23.997], [10.179, 7.954, 21.375], [2.991, 2.549, 23.984], [8.289, 5.921, 18.075], [8.575, 2.583, 21.893], [9.654, 7.795, 23.516], [3.266, 2.561, 21.841], [2.13, 6.284, 19.965], [3.362, 4.391, 17.359], [4.401, 7.796, 23.506], [3.443, 7.795, 19.885], [7.972, 4.817, 15.431], [7.779, 9.702, 18.702], [3.024, 4.936, 15.598], [6.543, 5.723, 15.67], [9.01, 2.523, 12.881], [7.298, 9.283, 20.221], [4.292, 2.44, 17.144], [9.677, 4.891, 17.996], [0.576, 6.061, 21.547], [1.852, 2.971, 17.854], [0.912, 0.94, 19.298], [0.402, 0.646, 14.187], [5.828, 1.61, 16.957], [2.197, 9.554, 19.826], [1.901, 8.118, 15.729], [2.484, 5.98, 18.025], [1.645, 6.317, 15.16], [9.347, 9.893, 14.205], [2.657, 9.531, 17.939], [5.108, 0.219, 13.299], [5.509, 5.042, 16.886], [9.917, 4.013, 13.881], [10.403, 10.42, 12.079], [8.492, 9.744, 21.635], [1.431, 3.987, 13.73], [5.696, 10.49, 17.351], [9.414, 3.228, 17.626]]}, "structure_after_r2SCAN": {"cell_angstrom": [10.5, 10.5, 31.0], "elements": "O O O O Si Si O Si Si Si Si O O Si O O O O Si O O O Si O O O Si Si O Si Si Si Si O O O O Si O O O Si O Si O O O O Si O O O O O O Si Si O Si O O O O O Si O O O O Si O O Hf O O O O O O O O O O O O O O Hf O Hf O Hf O O Hf O O O O O Hf Hf O Hf O O O O O Hf O Hf Hf Hf O Hf O Hf O Hf O O O O O O Hf Hf Hf O Hf O O O Hf Hf Hf O O O O Hf Hf O O O O O Tc O Tc O Tc O O O Sc Tc Sc O O Sc O O O O Sc O O O O O", "tags": "1110011010111111010010010010010001010111011110111000001101001110101001011121111211222112221122121211212122222221122212121212111222121121211211121111111111111111111111111111", "positions_angstrom": [[2.003, 4.074, 11.259], [9.319, 7.921, 12.098], [0.711, 5.689, 16.463], [1.158, 9.436, 7.555], [10.282, 9.322, 8.362], [5.653, 4.869, 12.621], [1.135, 5.085, 19.048], [3.871, 9.848, 6.87], [2.624, 4.558, 12.67], [7.702, 5.45, 6.821], [3.877, 0.184, 9.777], [3.82, 7.225, 10.712], [0.164, 9.448, 9.891], [10.228, 6.584, 12.398], [7.278, 7.246, 15.988], [0.518, 6.898, 13.785], [6.388, 6.367, 6.622], [2.396, 0.18, 13.491], [8.786, 3.986, 9.214], [4.925, 8.612, 6.7], [10.325, 4.31, 9.551], [4.45, 1.598, 9.191], [5.206, 7.167, 7.382], [7.564, 9.784, 12.141], [5.641, 7.363, 8.948], [8.546, 9.056, 5.782], [3.101, 7.65, 12.087], [4.771, 2.083, 7.678], [7.656, 3.997, 6.086], [1.156, 4.954, 10.178], [1.164, 9.407, 5.944], [3.706, 4.853, 8.278], [9.131, 0.048, 6.184], [4.779, 4.969, 9.49], [3.899, 6.18, 7.342], [8.009, 3.591, 10.537], [9.299, 10.493, 7.814], [7.722, 2.795, 11.907], [6.755, 1.586, 11.464], [5.867, 5.822, 14.031], [9.624, 7.906, 7.901], [1.167, 9.834, 11.1], [2.855, 6.221, 12.871], [9.095, 9.429, 12.667], [5.134, 10.119, 10.686], [0.422, 7.996, 5.535], [2.448, 0.248, 10.611], [5.953, 5.979, 11.48], [5.108, 6.417, 10.155], [3.931, 3.467, 7.446], [6.352, 2.299, 7.546], [4.395, 0.877, 6.634], [0.125, 0.099, 5.478], [2.744, 9.601, 5.685], [1.781, 8.479, 11.726], [3.859, 10.06, 13.747], [9.46, 7.758, 6.265], [0.651, 6.258, 11.025], [7.792, 2.586, 6.892], [8.871, 6.288, 6.045], [6.79, 3.785, 12.819], [4.214, 4.14, 12.65], [9.385, 5.217, 12.67], [8.246, 1.367, 5.902], [6.182, 0.14, 11.869], [8.867, 2.793, 8.103], [6.715, 6.046, 21.38], [2.251, 5.004, 8.976], [7.91, 5.144, 8.426], [2.864, 9.463, 16.349], [3.472, 9.816, 8.457], [3.966, 8.53, 13.117], [3.173, 2.312, 19.701], [9.416, 7.782, 20.037], [2.505, 9.52, 25.221], [10.663, 1.944, 15.467], [1.517, -0.013, 16.355], [4.11, 4.157, 19.511], [7.088, 7.844, 19.508], [7.747, 6.022, 25.223], [4.281, 9.52, 21.558], [1.406, 9.662, 21.296], [2.819, 7.77, 23.404], [10.562, 9.525, 25.171], [10.559, 6.029, 25.178], [6.976, 4.35, 19.549], [1.565, 2.716, 20.945], [6.6, 0.772, 24.792], [5.349, 4.279, 23.211], [9.191, 6.026, 23.702], [1.79, 7.81, 19.558], [5.544, 7.754, 21.143], [5.349, 0.772, 23.206], [8.075, 4.274, 23.408], [0.787, 1.6, 17.36], [8.074, 0.774, 23.407], [9.453, 4.301, 19.657], [5.305, 6.032, 25.169], [4.041, 10.052, 15.364], [7.561, 2.27, 17.776], [6.603, 4.274, 24.795], [5.707, 0.725, 21.159], [8.073, 7.774, 23.41], [5.532, 4.256, 21.055], [2.822, 0.772, 23.404], [10.602, 0.774, 23.217], [10.561, 2.524, 25.172], [7.748, 9.524, 25.224], [2.82, 4.276, 23.398], [3.937, 9.522, 23.688], [5.306, 9.525, 25.161], [10.928, 0.938, 20.861], [8.197, 2.595, 19.778], [1.357, 0.772, 24.798], [10.601, 4.276, 23.218], [6.599, 7.773, 24.796], [9.437, 5.888, 21.613], [1.357, 4.273, 24.799], [4.22, 5.978, 21.511], [1.355, 7.771, 24.802], [7.428, 0.586, 19.886], [2.504, 6.019, 25.222], [6.81, 9.394, 21.362], [2.504, 2.526, 25.215], [6.731, 2.54, 21.242], [6.965, 1.555, 15.156], [8.168, 5.991, 20.028], [3.94, 6.024, 23.69], [9.189, 9.524, 23.7], [5.307, 2.524, 25.16], [10.859, 4.357, 21.172], [7.748, 2.523, 25.219], [4.513, 0.844, 19.593], [9.961, 1.513, 19.069], [9.192, 2.523, 23.698], [11.103, 7.828, 21.136], [3.938, 2.525, 23.686], [8.97, 6.077, 17.937], [9.497, 2.492, 21.51], [10.602, 7.771, 23.218], [4.221, 2.511, 21.55], [3.041, 6.224, 19.683], [3.83, 4.245, 17.003], [5.349, 7.772, 23.208], [4.366, 7.722, 19.608], [8.327, 4.807, 15.219], [8.675, 9.657, 18.36], [3.413, 4.855, 15.305], [6.897, 5.708, 15.481], [9.028, 2.436, 12.777], [8.171, 9.311, 19.912], [4.895, 2.332, 16.94], [10.376, 5.049, 17.803], [1.554, 5.974, 21.335], [2.333, 2.879, 17.746], [1.849, 0.75, 19.293], [0.569, 0.28, 14.374], [6.404, 1.445, 16.727], [3.069, 9.497, 19.686], [2.353, 8.097, 15.7], [3.266, 5.919, 17.767], [2.023, 6.375, 14.922], [9.36, 9.733, 14.218], [3.429, 9.464, 17.817], [5.203, 0.278, 13.162], [5.941, 4.923, 16.688], [9.981, 3.767, 13.842], [10.491, 10.359, 12.151], [9.364, 9.87, 21.248], [1.481, 4.172, 13.746], [6.264, 10.35, 17.196], [9.986, 3.476, 17.286]]}, "run_times": ["melt and quench of 2 cells with the learned potential PET-MAD, 64 runs (172 atoms): 2,296 to 7,483 s each on 4 vCPUs (AMD EPYC, Intel Xeon).", "r²SCAN relaxation, 128 runs (172 atoms): 174 to 1,281 s each on 16 vCPUs (AMD EPYC, Intel Xeon).", "HSE06 single point, 4 runs (172 atoms): 741 to 2,002 s each on 16 vCPUs (AMD EPYC, Intel Xeon)."]}